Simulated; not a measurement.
{"formula": "ErBiW2O9", "space_group": "Pnma", "property": "relaxed structure and ground state", "method": {"name": "B3LYP", "program": "our DFT code", "in_general": "The crystal is relaxed with density functional theory in our DFT code, a plane-wave PAW code, using B3LYP, a hybrid functional that was fitted to molecules, with a fifth of exact exchange, with spin. DFT starts from a learned potential's guess (PET-MAD or PET-OMat) where that lies near the starting structure, and from the starting structure too where the guess goes far. A few collinear magnetic orders are tried wherever a moment survives, and the relaxation keeps the starting symmetry unless such an order lowers it. All this is at 0 K, for perfectly ordered crystals, without zero-point energy, spin–orbit coupling, a Hubbard U or long-range dispersion forces. Here r²SCAN relaxes each crystal first and searches its magnetic orders. B3LYP then relaxes it again on a coarser k-mesh, and its energy is corrected to the usual mesh by the change that r²SCAN shows between the two. In HSE06, where we tested it, that leaves an error of about 2 meV per atom in an insulator, and up to 20 in a metal. Where both functionals give a crystal no moments and a gap of over 0.15 eV, and r²SCAN shows that the coarser mesh displaces its structure, that is corrected in the same way.", "caveats": ["Holding 4f in the core can leave false steps in formation energy against La and Lu, which keep it in the valence. We haven't measured them in B3LYP. A frozen 4f shell overstates the lanthanides' contraction. In our r²SCAN tests against measured cells, insulators' volumes were typically 2% too large with Pr or Nd and 1 to 2% too small with Dy to Tm, against 0.5% too large with Y, La or Lu.", "Spin–orbit coupling, which is left out, may narrow this gap. In our tests on 266 insulators with bismuth, pooled over methods from PBE and r²SCAN to hybrids and G₀W₀, it took 0.45 eV off the gap in the median, and up to 1.7.", "Our PAW files hold the 4f electrons of Er in the core, as those of a trivalent ion, so its 4f moments and levels are left out unless a method treats that shell by name."]}, "notes": ["Er is calculated as trivalent, with its 4f electrons held in the core, so their moment and levels are left out. Its PAW file is pslibrary's, regenerated by Quantum ESPRESSO 7.5's atomic code with an added f projector that was set by agreement with VASP.", "Holding 4f in the core can leave false steps in formation energy against La and Lu, which keep it in the valence. We haven't measured them in B3LYP. A frozen 4f shell overstates the lanthanides' contraction. In our r²SCAN tests against measured cells, insulators' volumes were typically 2% too large with Pr or Nd and 1 to 2% too small with Dy to Tm, against 0.5% too large with Y, La or Lu."], "values": {"volume_Å3_per_atom": 14.04, "density_g_per_cm3": 8.08, "formation_energy_eV_per_atom": -2.506, "band_gap_eV": 4.6, "least_direct_gap_eV": 4.73, "magnetic_order_without_4f_moments": "none"}, "structure": {"cell": {"a": 32.319, "b": 5.696, "c": 3.967}, "sites": [["Er", "4c", 0.1681, 0.25, 0.2314], ["Bi", "4c", 0.0263, 0.25, 0.7936], ["W", "4c", 0.2931, 0.25, 0.2893], ["W", "4c", 0.4189, 0.25, 0.7836], ["O", "4c", 0.2388, 0.25, 0.2235], ["O", "4c", 0.2968, 0.25, 0.7379], ["O", "4c", 0.425, 0.25, 0.2339], ["O", "8d", 0.0301, 0.5236, 0.2302], ["O", "8d", 0.1148, 0.504, 0.2303], ["O", "8d", 0.1798, 0.0266, 0.7256]], "relaxed_in": "B3LYP", "starting_structure": "a calculated one from the Materials Project", "before_relaxation": {"space_group": "Pnma", "cell": {"a": 32.713, "b": 5.749, "c": 3.916}, "sites": [["Er", "4c", 0.1672, 0.25, 0.2399], ["Bi", "4c", 0.0267, 0.25, 0.7732], ["W", "4c", 0.2934, 0.25, 0.2684], ["W", "4c", 0.42, 0.25, 0.7629], ["O", "4c", 0.2382, 0.25, 0.2359], ["O", "4c", 0.2977, 0.25, 0.7479], ["O", "4c", 0.4267, 0.25, 0.2486], ["O", "8d", 0.0294, 0.5198, 0.2442], ["O", "8d", 0.1143, 0.5002, 0.2429], ["O", "8d", 0.1787, 0.0309, 0.7379]]}}, "notes_on_the_results": {"notes": ["Relaxed ErBiW₂O₉: space group Pnma, 52 atoms in the primitive cell, 14.04 Å³ per atom, 8.08 g/cm³", "Neighbours: Er has 7 O at 2.25 to 2.41 Å [2 more O at 3.07 Å]. Bi has 6 O (2 at 2.23, 2 at 2.33 and 2 at 2.73 Å) [2 more O at 3.26 Å]. W1 has 5 O (4 at 1.77 to 1.82 and 1 at 2.19 Å) [WO₅ trigonal bipyramid]. W2 has 6 O (3 at 1.79 to 1.80 and 3 at 2.10 to 2.19 Å) [WO₆ octahedron, uneven bonds, angles 76 to 103°]. O1 and O5 have 1 W at 1.77 to 1.79 Å and 1 Er at 2.25 to 2.28 Å. O2 and O3 have 2 W (1 at 1.78 to 1.80 and 1 at 2.19 Å) (169 to 173° apart). O4 has 1 W at 2.10 Å and 3 Bi (1 at 2.23, 1 at 2.33 and 1 at 2.73 Å). O6 has 1 W at 1.82 Å and 2 Er at 2.37 and 2.41 Å. The shortest Bi–W distance is 3.48 Å, Er–W 3.57 Å, Bi–Bi 3.70 Å, Er–Er 3.97 Å and W–W 3.97 Å.", "Formation energy: −2.506 eV per atom, from hcp Er (space group P6_3/mmc), rhombohedral Bi (space group R-3m), bcc W (space group Im-3m) and O₂ molecules.", "Magnetism: no moments. Er's 4f moment is left out, since its 4f electrons are held in the core.", "r²SCAN had relaxed the crystal to 13.57 Å³ per atom.", "Band gap (B3LYP): 4.60 eV, indirect, from a point near k = (0, 0.36, 0.5) to Γ. The least direct gap is 4.73 eV, at a point near k = (0, 0, 0.44). Spin–orbit coupling, which is left out, may narrow this gap. In our tests on 266 insulators with bismuth, pooled over methods from PBE and r²SCAN to hybrids and G₀W₀, it took 0.45 eV off the gap in the median, and up to 1.7. On this structure r²SCAN's gap is 3.31 eV, and its least direct gap is 3.52 eV. Here k is in the reciprocal axes of the conventional cell."]}, "run_times": {"this_calculation": ["The learned potential PET-OMat, first guess at the structure, which DFT may not use (52 atoms): 13 s on 4 vCPUs (AMD EPYC).", "Our DFT code, r²SCAN single point, 3 runs (52 atoms): from 20 s to 68 s (both of those: 60 k-points) on 16 vCPUs, summing to 1.9 min.", "Our DFT code, r²SCAN single point (52 atoms, 12 k-points): 35 s on 4 vCPUs (Intel Xeon).", "Our DFT code, r²SCAN relaxation (52 atoms, 20 k-points, 10 steps): 31 s on 16 vCPUs (AMD EPYC).", "Our DFT code, B3LYP relaxation (52 atoms, 12 k-points, 11 steps): 29 min on 32 vCPUs (Intel Xeon).", "Our DFT code, r²SCAN single point with band energies, 3 runs (52 atoms, 20 k-points): from 29 s (bands at 32 k-points) to 54 s (bands at 42 k-points) on 16 vCPUs, summing to 2.0 min.", "Our DFT code, B3LYP single point with band energies (52 atoms, 18 k-points, bands at 4 k-points): 15 min on 32 vCPUs (AMD EPYC).", "Together these used 25 vCPU-hours."]}}